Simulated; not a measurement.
{"formula": "BaPdPt2In4", "space_group": "R-3m", "property": "orbital make-up of the electronic states", "method": {"name": "r²SCAN, with Löwdin's projections of the states", "program": "our DFT code", "known_error": "In our tests on 61 crystals, our DFT code and VASP agreed within 0.05 eV on a centre and 1 point on a share nine times in ten, but another choice of orbitals often changes a share by 10 to 60% of itself, and typically moves a centre by 0.1 eV, or by 0.3 for an early metal's d and 0.7 for a metal's p."}, "notes": ["Our DFT code projects the states on free atoms' orbitals, made orthogonal by Löwdin's method, and our own script averages over energy, so counts and shares are approximate.", "A shell's centre is the mean energy of the middle 80% of its filled states, over all its element's atoms, and its marks are the means around their 10% and 90% points. Its count includes its share of the bonds, so a formally empty shell has one too.", "Energies are from the Fermi level, and states are counted down to −12 eV, or −17 for Ba 5p, In 5s and In 5p. A shell may have gaps between its marks, so its centre is a mean and needn't be a level. Weight in a distant band can pull a mark far out, and the centre too.", "Densities of states are of both spins, and are converged to about 5%, except beside narrow peaks and in dips. Those at the Fermi level are averaged over about 0.1 eV, so beside a steep edge they take in its tail.", "The rest of the states lies in shells that aren't named, such as most elements' outer s, or in no orbital, as between the atoms. Most metals' empty p shells aren't projected on, so their neighbours' counts and shares take in part of that weight.", "The empty d shell of Ba is projected on for the shares, and not for the counts.", "The d shell of Ba is wide enough to take in part of the neighbours' states, so its weight at the Fermi level can be too high.", "These states are calculated without spin–orbit coupling, which would split Ba 5p, In 5p and Pt 5d."], "values": {"filled_shells": {"Ba 5p": {"electrons_per_atom": 5.9, "centre_eV": -14.02, "lower_mark_eV": -14.3, "upper_mark_eV": -13.9}, "Pd 4d": {"electrons_per_atom": 9.4, "centre_eV": -3.27, "lower_mark_eV": -5.1, "upper_mark_eV": -1.9}, "Pt 5d": {"electrons_per_atom": 9.1, "centre_eV": -3.22, "lower_mark_eV": -4.8, "upper_mark_eV": -1.9}, "In 5s": {"electrons_per_atom": 1.2, "centre_eV": -5.76, "lower_mark_eV": -8.7, "upper_mark_eV": -1.4}, "In 5p": {"electrons_per_atom": 2.2, "centre_eV": -3.32, "lower_mark_eV": -7.7, "upper_mark_eV": -0.6}}, "states_at_the_fermi_level_per_eV_per_atom": 0.32, "mean_states_per_eV_per_atom_in_ranges_from_the_fermi_level": {"−1.5 to 0 eV": 0.46, "−0.3 to 0 eV": 0.31, "0 to 0.3 eV": 0.37, "0 to 1.5 eV": 0.37}, "shares_at_the_fermi_level_percent": {"In 5p": 44, "Pt 5d": 18, "Ba 5d": 14, "In 5s": 9, "Pd 4d": 7, "the rest": 9}, "states_at_the_fermi_level_per_eV_per_atom_of_its_element": {"Ba 5d": 0.37, "Pd 4d": 0.18, "Pt 5d": 0.23, "In 5s": 0.056, "In 5p": 0.29}}, "structure": {"cell": {"a": 4.585, "c": 30.84}, "sites": [["Ba", "3a", 0, 0, 0], ["Pd", "3b", 0, 0, 0.5], ["Pt", "6c", 0, 0, 0.2274], ["In", "6c", 0, 0, 0.1345], ["In", "6c", 0, 0, 0.4083]], "relaxed_in": "r²SCAN", "starting_structure": "a calculated one from the Alexandria database"}, "ground_state": {"method": "r²SCAN", "program": "our DFT code", "energy_above_hull_meV_per_atom": 75, "magnetic_order": "none"}, "notes_on_the_results": {"notes": ["Within 1.5 eV of the Fermi level the density of states, per eV and atom and averaged over about 0.1 eV, is highest (0.59) at −1.20 eV. Within 1.5 eV of the Fermi level it is lowest (0.28) at the upper end of that range."]}, "run_times": {"this_property": ["Our DFT code, r²SCAN single point with density of states, 2 runs (8 atoms, 9×9×9 k-mesh, 17×17×17 k-mesh for the density of states): 40 to 46 s each on 16 vCPUs (AMD EPYC).", "Of these, the runs added for the analysis of the shells (methods run: r²SCAN) used 11 vCPU-minutes.", "Of these, the runs added for the analysis of the Fermi level (methods run: r²SCAN) used 12 vCPU-minutes.", "A calculation may also rest on runs that weren't added for it."]}}